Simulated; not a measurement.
{"formula": "ZnMoO4", "space_group": "P-1", "property": "electric field gradients and quadrupole couplings", "method": {"name": "r²SCAN", "program": "dft", "known_error": "In our tests on 74 crystals, 83 quadrupole couplings of various elements lay typically 10% from the measured ones, and within 25% four times in five, though small ones can be far off."}, "notes": ["The gradients are for atoms at rest. Vzz is the tensor's principal value of largest size. A coupling is the size of eQVzz/h, for the isotope's tabulated quadrupole moment Q (Stone, IAEA, INDC(NDS)-0833, 2021). A site's number counts its element's sites in the structure's order.", "The remaining notes are on the crystal's structure and ground state.", "In a wide-gap oxide of Ti, V, Nb, Ta, Mo or W, the gap in r²SCAN is typically 0 to 15% below the measured edge of absorption, by our tests."], "caution": "Some of these results are doubtful; see the notes after them.", "values": {"sites": {"Zn1": {"Vzz_1e21_V_per_m2": 3.97, "asymmetry": 0.61, "Vzz_axis": "at 82° to its shortest bond (to O)", "isotope": "67Zn", "quadrupole_coupling_size_MHz": 11.7, "highest_NQR_line_MHz": 3.31}, "Zn2": {"Vzz_1e21_V_per_m2": -0.75, "asymmetry": 0.7, "Vzz_axis": "at 75° to its shortest bond (to O)", "isotope": "67Zn", "quadrupole_coupling_size_MHz": 2.2, "highest_NQR_line_MHz": 0.612}, "Zn3": {"Vzz_1e21_V_per_m2": -2.75, "asymmetry": 0.69, "Vzz_axis": "towards a neighbouring O", "isotope": "67Zn", "quadrupole_coupling_size_MHz": 8.12, "highest_NQR_line_MHz": 2.26}, "Mo1": {"Vzz_1e21_V_per_m2": -2.34, "asymmetry": 0.69, "isotope": "95Mo", "quadrupole_coupling_size_MHz": 1.24, "highest_NQR_line_MHz": 0.346}, "Mo2": {"Vzz_1e21_V_per_m2": 4.77, "asymmetry": 0.83, "isotope": "95Mo", "quadrupole_coupling_size_MHz": 2.53, "highest_NQR_line_MHz": 0.69}, "Mo3": {"Vzz_1e21_V_per_m2": 3.38, "asymmetry": 1.0, "isotope": "95Mo", "quadrupole_coupling_size_MHz": 1.8, "highest_NQR_line_MHz": 0.477}, "O1": {"Vzz_1e21_V_per_m2": 4.66, "asymmetry": 0.27, "isotope": "17O", "quadrupole_coupling_size_MHz": 2.89, "highest_NQR_line_MHz": 0.853}, "O2": {"Vzz_1e21_V_per_m2": -3.49, "asymmetry": 0.93, "isotope": "17O", "quadrupole_coupling_size_MHz": 2.16, "highest_NQR_line_MHz": 0.579}, "O3": {"Vzz_1e21_V_per_m2": -3.75, "asymmetry": 0.93, "isotope": "17O", "quadrupole_coupling_size_MHz": 2.32, "highest_NQR_line_MHz": 0.622}, "O4": {"Vzz_1e21_V_per_m2": 3.8, "asymmetry": 0.32, "isotope": "17O", "quadrupole_coupling_size_MHz": 2.35, "highest_NQR_line_MHz": 0.691}, "O5": {"Vzz_1e21_V_per_m2": 3.47, "asymmetry": 0.5, "isotope": "17O", "quadrupole_coupling_size_MHz": 2.15, "highest_NQR_line_MHz": 0.618}, "O6": {"Vzz_1e21_V_per_m2": 2.84, "asymmetry": 0.52, "isotope": "17O", "quadrupole_coupling_size_MHz": 1.76, "highest_NQR_line_MHz": 0.503}, "O7": {"Vzz_1e21_V_per_m2": -3.88, "asymmetry": 0.91, "isotope": "17O", "quadrupole_coupling_size_MHz": 2.4, "highest_NQR_line_MHz": 0.644}, "O8": {"Vzz_1e21_V_per_m2": 2.8, "asymmetry": 0.85, "isotope": "17O", "quadrupole_coupling_size_MHz": 1.73, "highest_NQR_line_MHz": 0.47}, "O9": {"Vzz_1e21_V_per_m2": 3.51, "asymmetry": 0.97, "isotope": "17O", "quadrupole_coupling_size_MHz": 2.17, "highest_NQR_line_MHz": 0.577}, "O10": {"Vzz_1e21_V_per_m2": 3.22, "asymmetry": 0.43, "isotope": "17O", "quadrupole_coupling_size_MHz": 1.99, "highest_NQR_line_MHz": 0.578}, "O11": {"Vzz_1e21_V_per_m2": 3.65, "asymmetry": 0.72, "isotope": "17O", "quadrupole_coupling_size_MHz": 2.26, "highest_NQR_line_MHz": 0.626}, "O12": {"Vzz_1e21_V_per_m2": 3.11, "asymmetry": 0.54, "isotope": "17O", "quadrupole_coupling_size_MHz": 1.93, "highest_NQR_line_MHz": 0.55}}}, "structure": {"cell": {"a": 6.955, "b": 8.34, "c": 9.695, "alpha": 96.58, "beta": 107.02, "gamma": 101.71}, "sites": [["Zn", "2i", 0.0322, 0.1144, 0.2877], ["Zn", "2i", 0.2537, 0.6952, 0.9099], ["Zn", "2i", 0.4662, 0.3056, 0.512], ["Mo", "2i", 0.0226, 0.2964, 0.625], ["Mo", "2i", 0.3003, 0.3969, 0.1602], ["Mo", "2i", 0.4943, 0.0108, 0.2433], ["O", "2i", 0.0221, 0.123, 0.7141], ["O", "2i", 0.0487, 0.2681, 0.1432], ["O", "2i", 0.1425, 0.2723, 0.4837], ["O", "2i", 0.1523, 0.4805, 0.7531], ["O", "2i", 0.2347, 0.7005, 0.4612], ["O", "2i", 0.2546, 0.5619, 0.0725], ["O", "2i", 0.2643, 0.867, 0.7625], ["O", "2i", 0.3396, 0.9048, 0.0699], ["O", "2i", 0.3507, 0.1372, 0.3181], ["O", "2i", 0.441, 0.289, 0.0768], ["O", "2i", 0.4467, 0.4775, 0.3501], ["O", "2i", 0.4501, 0.135, 0.6465]], "relaxed_in": "r²SCAN", "starting_structure": "a measured one from the Crystallography Open Database"}, "ground_state": {"method": "r²SCAN", "program": "dft", "energy_above_hull_meV_per_atom": 0, "magnetic_order": "none"}, "notes_on_the_results": {"notes": ["Where the asymmetry is near 1, Vzz's sign and axis say little."]}, "run_times": {"this_property": ["r²SCAN single point with electric field gradients (36 atoms, 90 k-points): 19 s on 16 vCPUs (AMD EPYC)."]}}